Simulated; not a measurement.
{"formula": "NdMg2Cu9", "space_group": "P6_3/mmc", "property": "optical response and colour of a metal", "method": {"name": "r²SCAN", "program": "our DFT code", "known_error": "In our tests on 21 metals, its reflectance near 633 nm missed the measured one by 4 percentage points in the median, but by 19 to 28 in copper, TiN and AuAl₂, and in an earlier test by 38 in VN."}, "notes": ["The spectrum is that of independent particles, without local fields or spin–orbit coupling. The free electrons' damping isn't calculated, but taken as 0.1 eV. The transitions between bands are smeared by 0.1 eV, and their lifetimes, which would smooth peaks and dips, are left out.", "A reflectance is a flat surface's at normal incidence, and the colour is that of its mirror reflection in daylight. They and ε are means over polarisations. The film is free-standing and has that mean ε, and the sunlight is AM1.5G. The sphere is far smaller than the wavelength, and a value for a range is a mean over photon energy.", "r²SCAN puts the filled d bands of Cu too high, so any transitions from them begin too low, in a true metal by some tenths of an eV. The 4f electrons of Nd are held in the core, so every transition from or to them is missing.", "The lowest plasmon is taken as the first energy at which ε₁ rises through zero with an ε₂ under 2, or under 5 if that zero is sharp. The strongest peak of energy loss can lie far higher. Over 8 eV ε₁ often grazes zero, so the plasmon can be many eV wide, and another zero could have counted. Its energy hasn't been tested against measurement.", "The remaining notes are on the crystal's structure and ground state.", "Nd is calculated as trivalent, with its 4f electrons held in the core, so their moment and levels are left out. Its PAW file is pslibrary's, regenerated with an added f projector that was set by agreement with VASP."], "values": {"unscreened_plasma_energy_of_free_electrons_eV": 3.99, "least_unscreened_plasma_energy_over_polarisations_eV": 3.36, "polarisation_of_plasmon_and_onset": "along c", "lowest_plasmon_eV": 9.91, "interband_onset_eV": null, "reflectance_percent": {"450 nm": 59, "550 nm": 64, "633 nm": 76, "650 nm": 77}, "permittivity_at_633_nm": {"ε1": -14, "ε2": 9.1}, "interband_ε2": {"0.5 eV": 177, "0.75 eV": 85, "1 eV": 47, "1.25 eV": 28, "1.5 eV": 16, "2 eV": 8.7, "3 eV": 8.4, "5 eV": 6.1}, "plasmonic_quality_−ε1/ε2_at_633_nm": 1.5, "colour_CIELAB": {"L*": 85, "a*": 7, "b*": 6, "C*": 9}, "sunlight_absorbed_by_an_opaque_piece_percent": 24, "daylight_through_a_10_nm_film_percent": 37, "width_of_hyperbolic_range_eV": 0.0, "absorption_of_a_small_sphere_in_water_um2_per_um3": {"400 to 700 nm": 22, "700 to 1350 nm": 2.3}, "mean_interband_ε2_from_800_to_2500_nm": 60}, "structure": {"cell": {"a": 5.007, "c": 16.052}, "sites": [["Nd", "2c", "1/3", "2/3", 0.25], ["Mg", "4f", "1/3", "2/3", 0.0311], ["Cu", "2a", 0, 0, 0], ["Cu", "2b", 0, 0, 0.25], ["Cu", "2d", "1/3", "2/3", 0.75], ["Cu", "12k", 0.1678, 0.3356, 0.6226]], "relaxed_in": "r²SCAN", "starting_structure": "a calculated one from the Materials Project"}, "ground_state": {"method": "r²SCAN", "program": "our DFT code", "energy_above_hull_meV_per_atom": 0, "magnetic_order_without_4f_moments": "none"}, "notes_on_the_results": {"notes": ["The free electrons' plasma energy is 3.99 eV (3.4 across c and 5.0 along c). The plasmon is given for light polarised along c, where the crystal conducts best. With the transitions between bands, the lowest plasmon lies at 9.91 eV, where that polarisation's ε₁ rises through zero and ε₂, with the free electrons' part, is 1.7.", "For light polarised along c, the ε₂ of the transitions between bands is already over 1 at 0.3 eV, the lowest energy that is looked at, so no onset is given. A clear window, in which it stays under 1 just above the plasmon, is looked for only where the plasmon lies under 5 eV.", "At 633 nm, depending on the polarisation, it reflects 73% across c and 81% along c, a contrast of 7 points by the unrounded values.", "The absorption of a small sphere of it in water has no strong, clear peak between 0.5 and 5 eV, but rises to 86 μm² per μm³ by 5 eV. The sphere's plasmon needs ε₁ near −3.5 and a small ε₂."]}, "run_times": {"this_property": ["Our DFT code, r²SCAN single point with independent-particle optics (24 atoms, 243 k-points, 321 bands, k·p interpolation between the k-points): 62 s on 16 vCPUs (AMD EPYC)."]}}